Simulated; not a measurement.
{"what": "The passage of one Mo atom through monolayer 1T-PtSe₂ with no defect.", "series": ["Metals through monolayer 1T-PtSe₂ with no defect (the metal changes)", "Mo through openings in monolayer 1T-PtSe₂ (the opening changes)", "Mo through sheets with no defect (the sheet changes)"], "method": "Plane-wave PAW DFT in our DFT code, with a smooth cutoff about 570 eV, Gaussian smearing of 0.01 eV, a dipole correction and a search for lower electronic states at each minimum and top. Structures, and every value that names no other method, are from r²SCAN+rVV10 on Γ alone, at its own lattice constant. The values of HSE06+rVV10, rev-vdW-DF2, RPBE are single points at those structures, and not their own minima or saddles. HSE06's rVV10 has our DFT code's own fitted damping. RPBE has no dispersion. Each value under energies includes the change that r²SCAN+rVV10 gave on a Γ-centred 3×3 k-mesh. The periodic cell is neutral, with one guest, and the sheet free-standing, with no substrate, metal film or field. Energies are static, with no zero-point or thermal terms, and with collinear spin and no spin–orbit coupling.", "search": "The learned potential PET-MAD-S 1.6 proposed the structures: it dropped the atom on up to ten spots of each face (or of one, where they're alike) and put it at 16 random places in the sheet, all within 2.4 Å of the cell's middle, and relaxed 6 ways through, of which 1 had its minima relaxed in DFT. The minima and tops given here were then relaxed in r²SCAN+rVV10, with every atom free and the cell fixed, the tops by a climbing elastic band. The atom was also dropped on any of the usual sites that those lacked, and straight over the potential's best landing, in r²SCAN+rVV10 itself. The path is the lowest over all those hops, which may be joined through copies by symmetry. Hops that looked far lower than the highest weren't climbed. No search was made for a path on which one of the sheet's atoms goes on in the guest's place, so a lower route may exist. Bands were split at their relaxed dips, which then count as stops. The landings and the path were chosen on the coarser k-mesh. In choosing the deepest minimum, one more within 0.15 eV of the lowest was also compared on the finer one.", "lab_check": "The barriers are unchecked, as we found no measured one for a metal's passage through a known opening. Against related measurements, mostly on supported sheets or bulk crystals, r²SCAN+rVV10 missed two of our marks. Taking a top under the free atom's energy plus 0.3 eV as passable, it gave 4 of 5 reported outcomes (3 of them inferred with DFT's help), but not the only one that was blocked, Au at bilayer silica. For K on graphene it gave a binding 46% (0.46 eV) stronger, and a height just over 7% lower, than those on graphite, against marks of 25% and 7%. It met our marks on 6 bond lengths in graphene's holes (1.2% off on average; 4 are EXAFS fits of N-doped carbon powders) and on adatoms' sites and magnetism (5 of 6 right, but not Co's site).", "known_errors": "The search can miss a lower path or minimum. A second one, with other random starts and twice the effort, moved 5 of 58 random cases' barriers by over 0.1 eV: one down by 0.4 eV (53%), and four up by 8 to 14%. Another learned potential led DFT to a barrier over 0.1 eV lower in 2 of 27 (by 4 to 5%), and to such a deeper minimum in 1 of 28 (by 7% of its binding). Cells about twice as large moved 10 barriers by 0.05 eV on average (1.5% of their mean, but 45% of the smallest), and their binding energies by up to 7%, though the cases that depend most on the k-mesh weren't among them. In 4 cases VASP, on the same structures, differed by up to 0.02 eV in the barrier (at most 8%) and up to 0.13 eV in the binding energy (29% of that one).", "definitions": "A minimum counts if the guest has pulled none of the sheet's atoms from its place, or else only where no other was found. A landing is the lowest such one that an atom dropped from that side relaxed into, which can lie within the sheet, or at which the proposed paths stopped at over 1.8 Å from the middle on that side, if the way from there has the same top. A barrier is the path's top over that landing, so it leaves out the energy to get away again afterwards. The binding energy is the free atom's and the empty sheet's, less that of the deepest minimum that counts, which needn't lie on the path. A height is over the sheet's middle plane, as that lies about the atom. The solid metal is bcc Mo. Where the atom slides on from such a landing, over humps of under 0.1 eV, to a minimum that still lies over 0.2 Å on its side, that is the landing instead.", "doubts": ["Some of these results are doubtful; see the notes after them."], "empty_sheet": {"cell": "Pt16Se32", "unstrained_lattice_constant_A": 3.684, "faces_are_alike": true, "widest_straight_channel_radius_to_the_nuclei_A": 1.22, "cell_moment_muB": {"r²SCAN+rVV10": 0.0, "HSE06+rVV10": 0.0, "rev-vdW-DF2": 0.0, "RPBE": 0.0}, "highest_filled_and_lowest_empty_level_from_the_upper_vacuum_eV": {"r²SCAN+rVV10": [-5.87, -4.3], "HSE06+rVV10": [-6.06, -4.14]}}, "free_atom_moment_muB": {"r²SCAN+rVV10": 6.0, "HSE06+rVV10": 6.0, "rev-vdW-DF2": 6.0, "RPBE": 6.0}, "outcome": "From above the atom can stop at a height of 2.9 Å, but a way that never rises more than 0.1 eV above that leads on to a minimum that is 2.23 eV lower, in r²SCAN+rVV10 on the coarser k-mesh, if the spin changes freely. So that minimum is taken as the landing. In its deepest minimum the guest has taken the site of one Pt, which it has pushed 1.9 Å away. That minimum still counts, as that atom keeps at least half of its bonds.", "energies": {"barrier_from_above_eV": {"r²SCAN+rVV10": 1.13, "HSE06+rVV10": 0.99, "rev-vdW-DF2": 0.95, "RPBE": 1.07}, "binding_energy_eV": {"r²SCAN+rVV10": 3.77, "HSE06+rVV10": 3.54, "rev-vdW-DF2": 4.54, "RPBE": 3.6}, "top_over_the_free_atom_eV": {"r²SCAN+rVV10": -2.63, "HSE06+rVV10": -2.55, "rev-vdW-DF2": -3.59, "RPBE": -2.53}, "deepest_minimum_over_the_solid_metal_eV": {"r²SCAN+rVV10": 2.23}, "top_over_the_solid_metal_eV": {"r²SCAN+rVV10": 3.36}}, "rates": {"about": "log₁₀ of the passages a second of an atom at the upper landing, by Arrhenius's law with an assumed, and not calculated, attempt frequency of 10¹³ per second. It leaves out getting away on the far side, and the atom's leaving by easier ways.", "at_100_C": {"r²SCAN+rVV10": -2.3, "HSE06+rVV10": -0.4, "rev-vdW-DF2": 0.2, "RPBE": -1.5, "spread_in_decades": 2.4}, "at_400_C": {"r²SCAN+rVV10": 4.5, "HSE06+rVV10": 5.6, "rev-vdW-DF2": 5.9, "RPBE": 5.0, "spread_in_decades": 1.3}}, "landing_from_above": {"height_A": 0.43, "nearest_neighbours_A": {"Se": [2.4, 2.48, 2.5, 2.58], "Pt": [2.54]}, "guest_hirshfeld_moment_muB": 1.41, "guest_bader_charge_e": 1.27, "sheet_bonds_opened": ["Pt–Se from 2.51 to 4.65 Å", "Pt–Se from 2.51 to 4.03 Å", "Pt–Se from 2.51 to 3.42 Å"], "largest_move_of_a_sheet_atom_A": 1.94, "cell_moment_muB": {"r²SCAN+rVV10": 2.0, "HSE06+rVV10": 2.0, "rev-vdW-DF2": 2.0, "RPBE": 2.0}, "highest_filled_and_lowest_empty_level_from_the_upper_vacuum_eV": {"r²SCAN+rVV10": [-5.34, -4.71], "HSE06+rVV10": [-5.62, -4.57]}}, "top_of_the_path": {"height_A": 0.51, "nearest_neighbours_A": {"Se": [2.37, 2.5, 2.52, 2.56, 2.63], "Pt": [2.6, 2.88, 3.03]}, "guest_hirshfeld_moment_muB": 1.05, "guest_bader_charge_e": 1.25, "sheet_bonds_opened": ["Pt–Se from 2.51 to 4.88 Å", "Pt–Se from 2.51 to 3.59 Å", "Pt–Se from 2.51 to 3.68 Å"], "sheet_bonds_made": ["Pt–Pt from 3.68 to 2.57 Å"], "largest_move_of_a_sheet_atom_A": 1.45, "cell_moment_muB": {"r²SCAN+rVV10": 2.0, "HSE06+rVV10": 2.0, "rev-vdW-DF2": 2.0, "RPBE": 2.0}, "about_the_moments": "On the finer k-mesh r²SCAN+rVV10 gives the cell 1.78 μB, so these moments, and the splitting of any levels, come partly from the coarser one.", "highest_filled_and_lowest_empty_level_from_the_upper_vacuum_eV": {"r²SCAN+rVV10": [-5.2, -4.95], "HSE06+rVV10": [-5.42, -4.85]}, "energy_of_bending_the_sheet_alone_eV": 5.62}, "path": {"about": "From above to below, in r²SCAN+rVV10, without the finer mesh. Energies count from the landing from above, and the images' include the smearing's entropy.", "steps": [{"minimum_eV": 0.0, "height_A": 0.43, "nearest_neighbours_A": {"Se": [2.4, 2.48, 2.5, 2.58], "Pt": [2.54]}}, {"hop": "climbed", "top_eV": "at one of its ends", "images_height_A": [0.43, 0.46, 0.49, 0.53, 0.53], "images_eV": [0.0, 0.01, 0.04, 0.1, 0.1], "images_cell_moment_muB": [2.0, 2.0, 2.0, 2.0, 2.0]}, {"minimum_eV": 0.1, "height_A": 0.53, "nearest_neighbours_A": {"Se": [2.4, 2.4, 2.51, 2.55], "Pt": [2.56]}}, {"hop": "a copy of another by symmetry", "top_eV": 0.76, "images_height_A": [0.53, 0.41, 0.37, 0.57, 0.52], "images_eV": [0.1, 0.0, 0.28, 0.76, 0.49], "images_cell_moment_muB": [2.0, 2.0, 2.0, 2.0, 2.0]}, {"minimum_eV": 0.49, "height_A": 0.52, "nearest_neighbours_A": {"Se": [2.39, 2.5, 2.53, 2.6, 2.9], "Pt": [2.55, 2.97]}}, {"hop": "a copy of another by symmetry", "images_height_A": [0.53, 0.51, 0.34, 0.32], "images_eV": [0.53, 1.02, 0.41, 0.18], "images_cell_moment_muB": [2.0, 2.0, 0.0, 0.0]}, {"minimum_eV": 0.18, "height_A": 0.32, "nearest_neighbours_A": {"Se": [2.35, 2.52, 2.52, 2.58, 2.58], "Pt": [2.6, 2.97, 2.97]}}, {"hop": "a copy of another by symmetry", "top_eV": 1.01, "images_height_A": [0.32, -0.08, -0.34, -0.26, -0.45, -0.42], "images_eV": [0.18, 1.01, 0.65, 0.5, 0.01, 0.0], "images_cell_moment_muB": [0.0, 0.0, 2.0, 2.0, 2.0, 2.0]}, {"minimum_eV": 0.0, "height_A": -0.43, "nearest_neighbours_A": {"Se": [2.4, 2.48, 2.5, 2.58], "Pt": [2.54]}}]}, "structures": {"about": "Cartesian positions in Å, from r²SCAN+rVV10, of the guest and of 24 of the sheet's atoms about its way.", "cell": [[14.737, 0.0, 0.0], [-7.368, 12.763, 0.0], [0.0, 0.0, 17.0]], "empty": ["Pt -0.92 1.60 0.00", "Se 0.92 0.53 1.33", "Se -0.92 -0.53 -1.33", "Pt -2.76 4.79 0.00", "Se -0.92 3.72 1.33", "Se -2.76 2.66 -1.33", "Pt 0.92 -1.60 0.00", "Se 2.76 -2.66 1.33", "Se 0.92 -3.72 -1.33", "Pt 2.76 1.60 0.00", "Se 4.61 0.53 1.33", "Se 2.76 -0.53 -1.32", "Pt 0.92 4.79 0.00", "Se 2.76 3.72 1.33", "Se 0.92 2.66 -1.33", "Se -0.92 5.85 -1.33", "Pt 4.61 -1.60 0.00", "Se 4.61 2.66 -1.33", "Pt -4.61 1.60 0.00", "Se -2.76 0.53 1.33", "Se -4.61 -0.53 -1.33", "Pt -2.76 -1.60 0.00", "Se -0.92 -2.66 1.33", "Se -2.76 -3.72 -1.33"], "landing_from_above": ["Mo -0.40 1.47 0.46", "Pt -1.46 1.34 -1.85", "Se 1.19 0.31 1.83", "Se -0.80 -0.94 -1.58", "Pt -2.77 4.81 -0.05", "Se -0.93 3.71 1.37", "Se -3.16 2.97 -1.72", "Pt 0.96 -1.60 0.12", "Se 2.81 -2.67 1.45", "Se 0.96 -3.71 -1.24", "Pt 2.72 1.59 0.18", "Se 4.66 0.53 1.45", "Se 2.78 -0.51 -1.19", "Pt 0.91 4.81 0.05", "Se 2.74 3.76 1.43", "Se 0.90 2.66 -1.30", "Se -0.90 5.88 -1.30", "Pt 4.64 -1.58 0.10", "Se 4.52 2.63 -1.20", "Pt -4.59 1.65 -0.09", "Se -2.70 0.59 1.25", "Se -4.56 -0.51 -1.37", "Pt -2.71 -1.59 -0.04", "Se -0.93 -2.66 1.37", "Se -2.76 -3.74 -1.30"], "top_of_the_path": ["Mo 0.01 1.23 0.69", "Pt -2.32 1.76 -0.33", "Se 1.59 0.19 2.12", "Se -0.85 -0.32 -1.06", "Pt -2.84 4.75 -0.33", "Se -0.90 3.56 1.24", "Se -3.31 2.95 -2.12", "Pt 1.04 -1.59 0.30", "Se 2.96 -2.83 1.47", "Se 0.93 -3.58 -1.21", "Pt 2.85 1.54 0.29", "Se 4.82 0.46 1.48", "Se 2.83 -0.55 -1.09", "Pt 0.95 4.73 0.01", "Se 2.80 3.77 1.46", "Se 1.08 2.53 -1.18", "Se -0.84 5.80 -1.42", "Pt 4.71 -1.65 0.10", "Se 4.50 2.63 -1.23", "Pt -4.88 1.71 -0.54", "Se -2.28 0.44 1.73", "Se -4.52 -0.59 -1.37", "Pt -2.67 -1.55 0.17", "Se -0.86 -2.69 1.49", "Se -2.75 -3.61 -1.25"]}, "notes_on_the_results": {"doubts": ["The finer k-mesh moved r²SCAN+rVV10's binding energy from 4.03 to 3.77 eV, so it probably depends on the cell's size too."]}, "run_times": ["relaxation with r²SCAN+rVV10 in our DFT code (3 atoms): 9 s on 8 vCPUs (AMD EPYC).", "starting structures, relaxed by the learned potential PET-MAD-S 1.6 (48 atoms): 30 s on 4 vCPUs (AMD EPYC).", "r²SCAN+rVV10 relaxations in our DFT code, with searches for lower electronic states, 13 runs (48 to 49 atoms): 60 to 457 s each on 16 vCPUs (AMD EPYC, Intel Xeon).", "a search for resting places and paths, by the learned potential PET-MAD-S 1.6 (49 atoms): 592 s on 8 vCPUs (Intel Xeon).", "r²SCAN+rVV10 climbing elastic band in our DFT code, with a search for lower electronic states at its top, 6 runs (49 atoms): 222 to 1,929 s each on 16 vCPUs (AMD EPYC).", "single points in our DFT code, with searches for lower electronic states, by r²SCAN+rVV10, rev-vdW-DF2, RPBE, 5 runs (1 to 49 atoms): 42 to 513 s each on 16 vCPUs (AMD EPYC).", "HSE06+rVV10 single point in our DFT code, started from r²SCAN+rVV10's, with searches for lower electronic states, 3 runs (48 to 49 atoms): 31 to 37 s each on one H100.", "single points in our DFT code, with searches for lower electronic states, by r²SCAN+rVV10 (48 atoms): 446 s on 16 vCPUs (Intel Xeon).", "HSE06+rVV10 single point in our DFT code, started from r²SCAN+rVV10's, with searches for lower electronic states (1 atoms): 19 s on one H200.", "r²SCAN+rVV10 relaxation of the solid metal in our DFT code (1 atoms): 11 s on 8 vCPUs (AMD EPYC)."]}